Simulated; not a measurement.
{"material": "amorphous Al₄₉B₃₉Si₁₂ oxynitride with 35% N", "nominal_atomic_percent": {"Al": 21.05, "B": 16.76, "N": 19.96, "O": 37.07, "Si": 5.16}, "how_its_cells_were_made": "The learned potential PET-MAD-S 1.6 cooled 6 melts of about 99 atoms (starting temperature 3500 to 3800 K) at 97 to 100 K/ps, with its pressure corrected to DFT's, to 45% of their starting temperature, and then to 300 K in a few ps. VASP, in r²SCAN+rVV10 without spin, then relaxed each glass's atoms and volume at 0 K. Springs kept the hot anions from pairing. So fast a quench leaves more disorder than a real glass has, and the composition may really crystallise or unmix.", "caution": "Some of these results are doubtful; see the notes after them.", "cells": 6, "density": {"method": "The volume that VASP's r²SCAN+rVV10 gave after the learned potential's quench.", "known_error": "It was 4% from the measured density (root mean square) in 45 oxide glasses and dense films.", "g_per_cm3": 2.76}, "thermal_conductivity": {"method": "Calculated by the harmonic theory of Allen and Feldman, in r²SCAN+rVV10 without spin, by our plane-wave PAW DFT code. That relaxed each cell's atoms again at its volume, to 0.003 eV/Å, and found its force constants by perturbation theory, at 500 eV and Γ. They were interpolated to 4×4×4 wavevectors, with the long-ranged forces of the Born charges. A mode's diffusivity sums its couplings to the others by the heat flux, and we gave that sum's delta function a Gaussian's standard deviation of 1.8 meV, which is four spacings of the lower half of the modes. The modes have Bose–Einstein statistics, and the structure is frozen at every temperature. Anharmonicity, the long free paths of sound waves, any electrons' heat and a film's interfaces are left out.", "known_error": "It usually reads low, and it failed its check on films. For about 55 bulk oxide glasses at room temperature, it gave a median 0.8 of the measured value, and 0.65 to 1.1 for eight in ten. About a quarter of those were measured as diffusivities, which we multiplied by our own heat capacities. For 19 oxide and nitride films the median was 0.8 too, but that range was 0.5 to 1.6, and it predicted the changes between one laboratory's films no better than assuming none. In–Zn and In–Ga–Zn oxides read 0.45 to 0.75, and no oxide of Hf or Zr could be checked. Other temperatures are nearly unchecked, and the cold values can be much lower still, as Si₃N₄'s was at 100 K.", "numerical_tests": "In tests on three to fourteen oxide cells each, other k-points, a higher cutoff or HSE06 moved the value at 300 K by under 2%. Twice the atoms moved Al₂O₃'s by 2%, and SiO₂'s by −1 ± 8%. VASP's force constants, with our own sum, agreed within 3% in two cells.", "cautions": ["Some of these results are doubtful; see the notes after them."], "at_300_k_w_per_m_k": 1.16, "its_standard_error_over_the_cells": 0.02, "by_cell_at_300_k_w_per_m_k": {"1": 1.17, "2": 1.18, "3": 1.19, "4": 1.14, "5": 1.19, "6": 1.07}, "thermal_diffusivity_at_300_k_mm2_per_s": 0.525, "by_temperature_w_per_m_k": {"100 K": 0.462, "150 K": 0.716, "200 K": 0.909, "250 K": 1.05, "300 K": 1.16, "400 K": 1.3, "500 K": 1.38, "600 K": 1.44}, "notes_on_the_results": {"cautions": ["In cells 1 and 6, halving or doubling the Gaussian changes the value at 100 K by 11%."]}}, "minimum_thermal_conductivity": {"method": "Cahill and Pohl's formula, for comparison, with the speeds of sound from Voigt's averages of VASP's r²SCAN+rVV10 elastic constants. For those a learned potential proposed how the ions follow a strain.", "known_error": "For about 75 oxides and nitrides, the value at 300 K was a median 1.0 times the measured one, and 0.7 to 1.6 for eight in ten. Such cells' Young's moduli average about a fifth under the measured ones, so the speeds are probably a tenth low.", "longitudinal_and_transverse_speeds_km_per_s": [8.32, 4.59], "at_300_k_w_per_m_k": 1.5, "at_high_temperature_w_per_m_k": 2.0}, "thermodynamics": {"method": "Our harmonic sums over the same r²SCAN+rVV10 modes of our DFT code, at constant volume.", "known_error": "They weren't checked against measurements. They leave out anharmonicity, expansion, the glass transition and the configurational entropy.", "heat_capacity_j_per_g_k": {"100 K": 0.225, "150 K": 0.396, "200 K": 0.552, "250 K": 0.686, "300 K": 0.798, "400 K": 0.968, "500 K": 1.08, "600 K": 1.16}, "vibrational_entropy_at_300_k_j_per_k_and_mole_of_atoms": 11.5, "zero_point_energy_mev_per_atom": 111.0}, "vibrations": {"method": "Our sums over the same harmonic r²SCAN+rVV10 modes and Allen–Feldman diffusivities of our DFT code, with the cells pooled. A participation ratio is 1 where all atoms share a mode's energy equally.", "known_error": "They weren't checked against measurements. In four cells of various glasses, VASP's wavenumbers agreed within about 5 cm⁻¹ (root mean square). So small a cell describes the lowest band poorly, and overstates a localised mode's participation ratio.", "columns": ["per cent of the modes", "their mean diffusivity in mm²/s", "per cent of the conductivity at 300 K", "their mean participation ratio at Γ", "per cent of the infrared intensity at Γ, by the Born charges of every cell"], "by_wavenumber_per_cm": {"0 to 100": [2.1, 1.307, 9.3, 0.3, 0.2], "100 to 200": [9.3, 0.748, 22.4, 0.43, 0.9], "200 to 300": [12.3, 0.63, 23.2, 0.42, 2.2], "300 to 400": [12.0, 0.544, 17.5, 0.43, 4.6], "400 to 500": [10.1, 0.48, 11.3, 0.43, 6.3], "500 to 600": [9.7, 0.372, 7.0, 0.39, 6.7], "600 to 700": [10.3, 0.273, 4.5, 0.34, 10.0], "700 to 800": [8.8, 0.219, 2.5, 0.28, 12.3], "800 to 900": [5.6, 0.171, 1.0, 0.18, 7.8], "900 to 1000": [5.1, 0.132, 0.5, 0.15, 7.2], "1000 to 1100": [3.6, 0.116, 0.2, 0.12, 6.5], "1100 to 1200": [3.4, 0.137, 0.2, 0.1, 8.1], "1200 to 1300": [2.5, 0.158, 0.1, 0.09, 7.8], "1300 to 1400": [2.4, 0.171, 0.1, 0.07, 9.1], "1400 to 1500": [1.9, 0.188, 0.1, 0.07, 7.2], "1500 to 1600": [0.6, 0.13, 0.0, 0.04, 1.7], "1800 to 1900": [0.1, 0.014, 0.0, 0.02, 0.5], "1900 to 2000": [0.1, 0.016, 0.0, 0.02, 0.6]}}, "dielectric_response": {"method": "Perturbation theory in r²SCAN+rVV10 by our DFT code, on a shifted 2×2×2 mesh, with the ions' part from the harmonic modes at Γ. One soft mode can dominate that part in a cell, so these are medians over every cell.", "known_error": "These weren't themselves checked against measurements. In 356 oxide cells both constants were a median 2% above those of a method in VASP, whose static constant erred by about 25% against measured oxides. That one was 1.6 to 1.8 times too high for five of nine films with much La or Zr, and only 0.4 to 0.6 of the four highest measured constants, those of Nb₂O₅, SrTa₂O₆, LaLuO₃ and a bismuth borate.", "electronic_dielectric_constant": 3.1, "static_dielectric_constant": 7.56, "mean_born_charges_e": {"Al": 2.82, "B": 2.07, "N": -2.1, "O": -1.85, "Si": 3.17}}, "notes_on_the_results": {"caution": ["In these cells, as last relaxed in r²SCAN+rVV10 by our DFT code, boron has only two neighbours within 2 Å at 4 of 100 sites. The learned potential's fast quench often leaves such atoms, which a real glass needn't have. In r²SCAN+rVV10, cells with them typically have a harmonic mode at 1,800 to 2,100 cm⁻¹, which cells without them lack."]}, "run_times": ["r²SCAN+rVV10 relaxation, perturbation theory with a field and Allen–Feldman sums in our DFT code, 6 runs (98 to 100 atoms): 307 to 353 s each on 16 vCPUs (AMD EPYC)."]}